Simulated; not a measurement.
{"formula": "KPu(SO4)2", "space_group": "P-1", "property": "magnetic ground state among collinear orders", "method": {"name": "r²SCAN", "program": "dft", "known_error": "On compounds of Ce, Yb and the actinides in our tests, it told rightly whether a magnet has a net moment or is an antiferromagnet in 29 of 41, and gave moments to 30 of 43 that have no magnetic order."}, "notes": ["The moments are spins alone, and a site's is that within a sphere whose radius is about 0.4 of its atom's shortest bond.", "The values with spin–orbit coupling rest on a further run, with no atom moved and the spins started along c. All the others leave it out. A small change in an actinide's spin doesn't show that the coupling matters little.", "A partly filled 5f shell has several states in r²SCAN, and a calculation can end in one that is up to 0.1 eV per atom above the lowest, with another gap and another ranking of the magnetic orders.", "The moments on plutonium are the spins alone, without the orbital moment, which opposes the spin and is usually as large or larger. The real moments on plutonium, and their order, may be quite different, or they may vanish. With five 5f electrons plutonium's real moment is about 1 μB at most, and with six it is zero, so a larger spin here doesn't mean a larger real moment.", "r²SCAN puts the filled 5f levels of plutonium too high and the empty ones too low, so the real gap may be much wider than r²SCAN's, as it was by 1.5 to 2 eV in our tests of three dioxides.", "With spin–orbit coupling a gap in r²SCAN is usually too narrow, so it needn't be nearer the real one than the gap without."], "caution": "Some of these results are doubtful; see the notes after them.", "values": {"magnetic_order": "ferromagnetic", "kind_of_order_is_decided_in_this_method": false, "net_moment_μB_per_formula_unit": 5.0, "magnetisation_T": 0.37, "site_moments_μB": {"Pu": 4.52}, "with_spin_orbit": {"sizes_of_spin_moments_μB": {"Pu": 4.36}, "net_spin_moment_μB_per_formula_unit": 4.85}, "without_it_on_the_same_k_points": {"sizes_of_spin_moments_μB": {"Pu": 4.52}, "net_spin_moment_μB_per_formula_unit": 5.0}, "list_of_orders": [{"order": "parallel spins", "energy_meV_per_magnetic_atom": 0}, {"order": "spins opposed in none of the Pu–Pu pairs at 4.71 Å, all at 5.73 Å and none at 5.93 Å", "energy_meV_per_magnetic_atom": 0.1}, {"order": "spins opposed in none of the Pu–Pu pairs at 4.71 Å, none at 5.73 Å and all at 5.93 Å", "energy_meV_per_magnetic_atom": 0.2}, {"order": "spins opposed in all of the Pu–Pu pairs at 4.71 Å, none at 5.73 Å and none at 5.93 Å", "energy_meV_per_magnetic_atom": 0.2}]}, "structure": {"cell": {"a": 5.399, "b": 6.962, "c": 8.429, "alpha": 86.39, "beta": 87.75, "gamma": 88.07}, "sites": [["K", "2i", 0.2438, 0.1521, 0.3169], ["Pu", "2i", 0.1871, 0.315, 0.8007], ["S", "2i", 0.2606, 0.6708, 0.4274], ["S", "2i", 0.2798, 0.8028, 0.9515], ["O", "2i", 0.0343, 0.8008, 0.4174], ["O", "2i", 0.1178, 0.6425, 0.9156], ["O", "2i", 0.169, 0.8837, 0.0968], ["O", "2i", 0.2433, 0.5369, 0.299], ["O", "2i", 0.2644, 0.574, 0.5868], ["O", "2i", 0.2885, 0.9496, 0.818], ["O", "2i", 0.4652, 0.2746, 0.0212], ["O", "2i", 0.4843, 0.7878, 0.3978]], "relaxed_in": "r²SCAN", "starting_structure": "a guess, made by putting other elements into another crystal's structure, and relaxing or resizing it with learned potentials"}, "ground_state": {"method": "r²SCAN", "program": "dft", "energy_above_hull_meV_per_atom": 0}, "notes_on_the_results": {"notes": ["By their coarse meshes of k-points, the list's energies can be several meV off.", "The lowest orders that were compared lie within 1 meV per magnetic atom of each other, so in this method the crystal would order only below about 10 K, if at all, unless other pairs of spins couple more strongly.", "The magnetic order is undecided, since the lowest states are too close to rank with confidence. One of them has opposed spins and no net moment, and the values are for another.", "This is the lowest state found from 16 collinear starts. The list's distances and energies, per Pu, are from rougher runs with fewer k-points, on the structure relaxed from parallel spins. With the full k-points, and relaxed only where that promised a gain, the best other state lies 0.2 meV per Pu higher. In the rougher runs, an opposed order at +0.8 meV per Pu has a gap in r²SCAN that is 0.06 eV wider than parallel spins'. The list leaves out further states, from +0.3 up."]}}